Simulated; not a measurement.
{"series": "A molecule breaks one of a surface atom's bonds (the etchant: Br₂; the proton's relay: none; the atom's end groups: Cl; the atom's bonds to the solid: 3; the kind of bond: one to the solid)", "what_changes": "the surface and its site", "about": "These values are gathered from the members' own records, and the series may have further members that aren't given here. A pair of members is compared in the methods that have both. The methods disagree on it if two put it in opposite orders, each by more than any stated margin, and it's otherwise too close to tell if one is within that margin. Signs are counted likewise. A percentage is null where the mean size is within the margin. Agreement between methods doesn't show that they're right.", "quantities": [{"quantity": "the barrier from the lowest earlier minimum on the surface to the saddle, in eV", "methods_and_checks": [{"for": ["Ge(100)-(2×1), with one Cl on each dimer atom; site 1; (*Ge)₂(*GeCl)GeCl; bond to *GeCl (a dimer bond)", "Si(100)-(2×1), with one Cl on each dimer atom; site 1; (*Si)₂(*SiCl)SiCl; bond to *SiCl (a dimer bond)"], "about": "Plane-wave PAW DFT on slabs in VASP 6.6.1, with no zero-point terms. A learned potential proposed the structures, r²SCAN+rVV10 converged them, and any other method is a single point on those. Where 17 saddles from the same search were set against experiments, mostly for small molecules on silicon and metals, r²SCAN+rVV10's energy from the gas was off by 0.38 eV on average (70% of their mean size), and too low in 16. Against seven measured activation energies of eliminations from silanes, halodisilanes and germanes in the gas, r²SCAN+rVV10 with zero-point terms was off by 0.18 eV on average (8%), and missed our mark on the changes between like reactions (0.28 eV off, or about 100% of their mean size). On those molecules ωB97M-V (7%) and CCSD(T) (5%) met our marks. The highest step of one atom's removal didn't predict the measured activation energies of eight whole etches of Si and SiO₂, and missed our mark. Three of those, all by halogens or their atoms, had a stage for which no path to a stable product was found, and the other five were off by 0.8 eV on average (about 80%). These checks, and any counts of repeated searches, are from calculations in our DFT code, another code. The quickest 26 of 28 steps that were searched afresh in both codes had the same sort of outcome, though in one a search found only a part of the path. Their r²SCAN+rVV10 barriers and other energies differed by a mean 0.018 eV (under 2%), and by at most 0.05 eV but for two reaction energies (0.13 and 0.28 eV), whose searches probably found different products. The other 2 weren't compared. RPBE has no dispersion term, so can put a state that dispersion binds, as it does a large adsorbed molecule, far too high. The methods' agreement is therefore also counted without it. A value “on a cluster” is a hybrid's on the slab, corrected to the named method on a cluster that is cut from it, and so isn't independent of that hybrid's."}, {"for": ["Ge(111), with one Cl on each top Ge atom; site 1; (*Ge)₃GeCl; bond to *Ge (a back bond)"], "about": "Plane-wave PAW DFT on slabs in VASP 6.6.1, with no zero-point terms. A learned potential proposed the structures, r²SCAN+rVV10 converged them, and any other method is a single point on those. Where 17 saddles from the same search were set against experiments, mostly for small molecules on silicon and metals, r²SCAN+rVV10's energy from the gas was off by 0.38 eV on average (70% of their mean size), and too low in 16. Against seven measured activation energies of eliminations from silanes, halodisilanes and germanes in the gas, r²SCAN+rVV10 with zero-point terms was off by 0.18 eV on average (8%), and missed our mark on the changes between like reactions (0.28 eV off, or about 100% of their mean size). On those molecules ωB97M-V (7%) and CCSD(T) (5%) met our marks. The highest step of one atom's removal didn't predict the measured activation energies of eight whole etches of Si and SiO₂, and missed our mark. Three of those, all by halogens or their atoms, had a stage for which no path to a stable product was found, and the other five were off by 0.8 eV on average (about 80%). These checks, and any counts of repeated searches, are from calculations in our DFT code, another code. The quickest 26 of 28 steps that were searched afresh in both codes had the same sort of outcome, though in one a search found only a part of the path. Their r²SCAN+rVV10 barriers and other energies differed by a mean 0.018 eV (under 2%), and by at most 0.05 eV but for two reaction energies (0.13 and 0.28 eV), whose searches probably found different products. The other 2 weren't compared. RPBE has no dispersion term, so can put a state that dispersion binds, as it does a large adsorbed molecule, far too high. The methods' agreement is therefore also counted without it."}], "members": [{"member": "Ge(100)-(2×1), with one Cl on each dimer atom; site 1; (*Ge)₂(*GeCl)GeCl; bond to *GeCl (a dimer bond)", "note": "Its own record lists a doubt.", "r²SCAN+rVV10": 0.4, "HSE06-D3(BJ)": 0.47, "rev-vdW-DF2": 0.29, "RPBE": 1.15, "ωB97M-V on a cluster": 0.64}, {"member": "Ge(111), with one Cl on each top Ge atom; site 1; (*Ge)₃GeCl; bond to *Ge (a back bond)", "note": "No path was found. A search for the etchant's first reaction there has a record of its own. In its product one of the etchant's halogens bridges two atoms."}, {"member": "Si(100)-(2×1), with one Cl on each dimer atom; site 1; (*Si)₂(*SiCl)SiCl; bond to *SiCl (a dimer bond)", "note": "Its own record lists a doubt. In its product one of the etchant's halogens bridges two atoms.", "r²SCAN+rVV10": 0.68, "HSE06-D3(BJ)": 0.76, "rev-vdW-DF2": 0.56, "RPBE": 1.42, "ωB97M-V on a cluster": 0.92}], "agreement": {"margin": 0.03, "all methods but RPBE and ωB97M-V on a cluster": {"on_each_member's_sign": {"agree": 2, "disagree": 0}, "on_each_pair's_order": {"agree": 1, "disagree": 0}}, "all methods": {"on_each_member's_sign": {"agree": 2, "disagree": 0}, "on_each_pair's_order": {"agree": 1, "disagree": 0}}, "HSE06-D3(BJ) against r²SCAN+rVV10": {"on_each_member's_sign": {"agree": 2, "disagree": 0}, "on_each_pair's_order": {"agree": 1, "disagree": 0}, "mean_difference": 0.075, "mean_absolute_difference_as_percent_of_the_mean_size": 13.9, "mean_absolute_difference_in_changes_between_members_as_percent_of_their_mean_size": 3.6}, "rev-vdW-DF2 against r²SCAN+rVV10": {"on_each_member's_sign": {"agree": 2, "disagree": 0}, "on_each_pair's_order": {"agree": 1, "disagree": 0}, "mean_difference": -0.115, "mean_absolute_difference_as_percent_of_the_mean_size": 21.3, "mean_absolute_difference_in_changes_between_members_as_percent_of_their_mean_size": 3.6}, "RPBE against r²SCAN+rVV10": {"on_each_member's_sign": {"agree": 2, "disagree": 0}, "on_each_pair's_order": {"agree": 1, "disagree": 0}, "mean_difference": 0.745, "mean_absolute_difference_as_percent_of_the_mean_size": 138.0, "mean_absolute_difference_in_changes_between_members_as_percent_of_their_mean_size": 3.6}, "ωB97M-V on a cluster against r²SCAN+rVV10": {"on_each_member's_sign": {"agree": 2, "disagree": 0}, "on_each_pair's_order": {"agree": 1, "disagree": 0}, "mean_difference": 0.24, "mean_absolute_difference_as_percent_of_the_mean_size": 44.4, "mean_absolute_difference_in_changes_between_members_as_percent_of_their_mean_size": 0.0}}}, {"quantity": "the largest rise on the whole way from the reactants to the products, any desorption included, in eV", "methods_and_checks": [{"for": ["Ge(100)-(2×1), with one Cl on each dimer atom; site 1; (*Ge)₂(*GeCl)GeCl; bond to *GeCl (a dimer bond)", "Si(100)-(2×1), with one Cl on each dimer atom; site 1; (*Si)₂(*SiCl)SiCl; bond to *SiCl (a dimer bond)"], "about": "Plane-wave PAW DFT on slabs in VASP 6.6.1, with no zero-point terms. A learned potential proposed the structures, r²SCAN+rVV10 converged them, and any other method is a single point on those. Where 17 saddles from the same search were set against experiments, mostly for small molecules on silicon and metals, r²SCAN+rVV10's energy from the gas was off by 0.38 eV on average (70% of their mean size), and too low in 16. Against seven measured activation energies of eliminations from silanes, halodisilanes and germanes in the gas, r²SCAN+rVV10 with zero-point terms was off by 0.18 eV on average (8%), and missed our mark on the changes between like reactions (0.28 eV off, or about 100% of their mean size). On those molecules ωB97M-V (7%) and CCSD(T) (5%) met our marks. The highest step of one atom's removal didn't predict the measured activation energies of eight whole etches of Si and SiO₂, and missed our mark. Three of those, all by halogens or their atoms, had a stage for which no path to a stable product was found, and the other five were off by 0.8 eV on average (about 80%). These checks, and any counts of repeated searches, are from calculations in our DFT code, another code. The quickest 26 of 28 steps that were searched afresh in both codes had the same sort of outcome, though in one a search found only a part of the path. Their r²SCAN+rVV10 barriers and other energies differed by a mean 0.018 eV (under 2%), and by at most 0.05 eV but for two reaction energies (0.13 and 0.28 eV), whose searches probably found different products. The other 2 weren't compared. RPBE has no dispersion term, so can put a state that dispersion binds, as it does a large adsorbed molecule, far too high. The methods' agreement is therefore also counted without it. A value “on a cluster” is a hybrid's on the slab, corrected to the named method on a cluster that is cut from it, and so isn't independent of that hybrid's."}, {"for": ["Ge(111), with one Cl on each top Ge atom; site 1; (*Ge)₃GeCl; bond to *Ge (a back bond)"], "about": "Plane-wave PAW DFT on slabs in VASP 6.6.1, with no zero-point terms. A learned potential proposed the structures, r²SCAN+rVV10 converged them, and any other method is a single point on those. Where 17 saddles from the same search were set against experiments, mostly for small molecules on silicon and metals, r²SCAN+rVV10's energy from the gas was off by 0.38 eV on average (70% of their mean size), and too low in 16. Against seven measured activation energies of eliminations from silanes, halodisilanes and germanes in the gas, r²SCAN+rVV10 with zero-point terms was off by 0.18 eV on average (8%), and missed our mark on the changes between like reactions (0.28 eV off, or about 100% of their mean size). On those molecules ωB97M-V (7%) and CCSD(T) (5%) met our marks. The highest step of one atom's removal didn't predict the measured activation energies of eight whole etches of Si and SiO₂, and missed our mark. Three of those, all by halogens or their atoms, had a stage for which no path to a stable product was found, and the other five were off by 0.8 eV on average (about 80%). These checks, and any counts of repeated searches, are from calculations in our DFT code, another code. The quickest 26 of 28 steps that were searched afresh in both codes had the same sort of outcome, though in one a search found only a part of the path. Their r²SCAN+rVV10 barriers and other energies differed by a mean 0.018 eV (under 2%), and by at most 0.05 eV but for two reaction energies (0.13 and 0.28 eV), whose searches probably found different products. The other 2 weren't compared. RPBE has no dispersion term, so can put a state that dispersion binds, as it does a large adsorbed molecule, far too high. The methods' agreement is therefore also counted without it."}], "members": [{"member": "Ge(100)-(2×1), with one Cl on each dimer atom; site 1; (*Ge)₂(*GeCl)GeCl; bond to *GeCl (a dimer bond)", "note": "Its own record lists a doubt.", "r²SCAN+rVV10": 0.4, "HSE06-D3(BJ)": 0.47, "rev-vdW-DF2": 0.29, "RPBE": 1.28, "ωB97M-V on a cluster": 0.64}, {"member": "Ge(111), with one Cl on each top Ge atom; site 1; (*Ge)₃GeCl; bond to *Ge (a back bond)", "note": "No path was found. A search for the etchant's first reaction there has a record of its own. In its product one of the etchant's halogens bridges two atoms."}, {"member": "Si(100)-(2×1), with one Cl on each dimer atom; site 1; (*Si)₂(*SiCl)SiCl; bond to *SiCl (a dimer bond)", "note": "Its own record lists a doubt. In its product one of the etchant's halogens bridges two atoms.", "r²SCAN+rVV10": 0.68, "HSE06-D3(BJ)": 0.76, "rev-vdW-DF2": 0.56, "RPBE": 1.55, "ωB97M-V on a cluster": 0.92}], "agreement": {"margin": 0.03, "all methods but RPBE and ωB97M-V on a cluster": {"on_each_member's_sign": {"agree": 2, "disagree": 0}, "on_each_pair's_order": {"agree": 1, "disagree": 0}}, "all methods": {"on_each_member's_sign": {"agree": 2, "disagree": 0}, "on_each_pair's_order": {"agree": 1, "disagree": 0}}, "HSE06-D3(BJ) against r²SCAN+rVV10": {"on_each_member's_sign": {"agree": 2, "disagree": 0}, "on_each_pair's_order": {"agree": 1, "disagree": 0}, "mean_difference": 0.075, "mean_absolute_difference_as_percent_of_the_mean_size": 13.9, "mean_absolute_difference_in_changes_between_members_as_percent_of_their_mean_size": 3.6}, "rev-vdW-DF2 against r²SCAN+rVV10": {"on_each_member's_sign": {"agree": 2, "disagree": 0}, "on_each_pair's_order": {"agree": 1, "disagree": 0}, "mean_difference": -0.115, "mean_absolute_difference_as_percent_of_the_mean_size": 21.3, "mean_absolute_difference_in_changes_between_members_as_percent_of_their_mean_size": 3.6}, "RPBE against r²SCAN+rVV10": {"on_each_member's_sign": {"agree": 2, "disagree": 0}, "on_each_pair's_order": {"agree": 1, "disagree": 0}, "mean_difference": 0.875, "mean_absolute_difference_as_percent_of_the_mean_size": 162.0, "mean_absolute_difference_in_changes_between_members_as_percent_of_their_mean_size": 3.6}, "ωB97M-V on a cluster against r²SCAN+rVV10": {"on_each_member's_sign": {"agree": 2, "disagree": 0}, "on_each_pair's_order": {"agree": 1, "disagree": 0}, "mean_difference": 0.24, "mean_absolute_difference_as_percent_of_the_mean_size": 44.4, "mean_absolute_difference_in_changes_between_members_as_percent_of_their_mean_size": 0.0}}}, {"quantity": "the saddle's energy from the gas, in eV", "methods_and_checks": [{"for": ["Ge(100)-(2×1), with one Cl on each dimer atom; site 1; (*Ge)₂(*GeCl)GeCl; bond to *GeCl (a dimer bond)", "Si(100)-(2×1), with one Cl on each dimer atom; site 1; (*Si)₂(*SiCl)SiCl; bond to *SiCl (a dimer bond)"], "about": "Plane-wave PAW DFT on slabs in VASP 6.6.1, with no zero-point terms. A learned potential proposed the structures, r²SCAN+rVV10 converged them, and any other method is a single point on those. Where 17 saddles from the same search were set against experiments, mostly for small molecules on silicon and metals, r²SCAN+rVV10's energy from the gas was off by 0.38 eV on average (70% of their mean size), and too low in 16. Against seven measured activation energies of eliminations from silanes, halodisilanes and germanes in the gas, r²SCAN+rVV10 with zero-point terms was off by 0.18 eV on average (8%), and missed our mark on the changes between like reactions (0.28 eV off, or about 100% of their mean size). On those molecules ωB97M-V (7%) and CCSD(T) (5%) met our marks. The highest step of one atom's removal didn't predict the measured activation energies of eight whole etches of Si and SiO₂, and missed our mark. Three of those, all by halogens or their atoms, had a stage for which no path to a stable product was found, and the other five were off by 0.8 eV on average (about 80%). These checks, and any counts of repeated searches, are from calculations in our DFT code, another code. The quickest 26 of 28 steps that were searched afresh in both codes had the same sort of outcome, though in one a search found only a part of the path. Their r²SCAN+rVV10 barriers and other energies differed by a mean 0.018 eV (under 2%), and by at most 0.05 eV but for two reaction energies (0.13 and 0.28 eV), whose searches probably found different products. The other 2 weren't compared. RPBE has no dispersion term, so can put a state that dispersion binds, as it does a large adsorbed molecule, far too high. The methods' agreement is therefore also counted without it. A value “on a cluster” is a hybrid's on the slab, corrected to the named method on a cluster that is cut from it, and so isn't independent of that hybrid's."}, {"for": ["Ge(111), with one Cl on each top Ge atom; site 1; (*Ge)₃GeCl; bond to *Ge (a back bond)"], "about": "Plane-wave PAW DFT on slabs in VASP 6.6.1, with no zero-point terms. A learned potential proposed the structures, r²SCAN+rVV10 converged them, and any other method is a single point on those. Where 17 saddles from the same search were set against experiments, mostly for small molecules on silicon and metals, r²SCAN+rVV10's energy from the gas was off by 0.38 eV on average (70% of their mean size), and too low in 16. Against seven measured activation energies of eliminations from silanes, halodisilanes and germanes in the gas, r²SCAN+rVV10 with zero-point terms was off by 0.18 eV on average (8%), and missed our mark on the changes between like reactions (0.28 eV off, or about 100% of their mean size). On those molecules ωB97M-V (7%) and CCSD(T) (5%) met our marks. The highest step of one atom's removal didn't predict the measured activation energies of eight whole etches of Si and SiO₂, and missed our mark. Three of those, all by halogens or their atoms, had a stage for which no path to a stable product was found, and the other five were off by 0.8 eV on average (about 80%). These checks, and any counts of repeated searches, are from calculations in our DFT code, another code. The quickest 26 of 28 steps that were searched afresh in both codes had the same sort of outcome, though in one a search found only a part of the path. Their r²SCAN+rVV10 barriers and other energies differed by a mean 0.018 eV (under 2%), and by at most 0.05 eV but for two reaction energies (0.13 and 0.28 eV), whose searches probably found different products. The other 2 weren't compared. RPBE has no dispersion term, so can put a state that dispersion binds, as it does a large adsorbed molecule, far too high. The methods' agreement is therefore also counted without it."}], "members": [{"member": "Ge(100)-(2×1), with one Cl on each dimer atom; site 1; (*Ge)₂(*GeCl)GeCl; bond to *GeCl (a dimer bond)", "note": "Its own record lists a doubt.", "r²SCAN+rVV10": 0.19, "HSE06-D3(BJ)": 0.21, "rev-vdW-DF2": 0.07, "RPBE": 1.28, "ωB97M-V on a cluster": 0.42}, {"member": "Ge(111), with one Cl on each top Ge atom; site 1; (*Ge)₃GeCl; bond to *Ge (a back bond)", "note": "No path was found. A search for the etchant's first reaction there has a record of its own. In its product one of the etchant's halogens bridges two atoms."}, {"member": "Si(100)-(2×1), with one Cl on each dimer atom; site 1; (*Si)₂(*SiCl)SiCl; bond to *SiCl (a dimer bond)", "note": "Its own record lists a doubt. In its product one of the etchant's halogens bridges two atoms.", "r²SCAN+rVV10": 0.48, "HSE06-D3(BJ)": 0.5, "rev-vdW-DF2": 0.35, "RPBE": 1.55, "ωB97M-V on a cluster": 0.69}], "agreement": {"margin": 0.03, "all methods but RPBE and ωB97M-V on a cluster": {"on_each_member's_sign": {"agree": 2, "disagree": 0}, "on_each_pair's_order": {"agree": 1, "disagree": 0}}, "all methods": {"on_each_member's_sign": {"agree": 2, "disagree": 0}, "on_each_pair's_order": {"agree": 1, "disagree": 0}}, "HSE06-D3(BJ) against r²SCAN+rVV10": {"on_each_member's_sign": {"agree": 2, "disagree": 0}, "on_each_pair's_order": {"agree": 1, "disagree": 0}, "mean_difference": 0.02, "mean_absolute_difference_as_percent_of_the_mean_size": 6.0, "mean_absolute_difference_in_changes_between_members_as_percent_of_their_mean_size": 0.0}, "rev-vdW-DF2 against r²SCAN+rVV10": {"on_each_member's_sign": {"agree": 2, "disagree": 0}, "on_each_pair's_order": {"agree": 1, "disagree": 0}, "mean_difference": -0.125, "mean_absolute_difference_as_percent_of_the_mean_size": 37.3, "mean_absolute_difference_in_changes_between_members_as_percent_of_their_mean_size": 3.4}, "RPBE against r²SCAN+rVV10": {"on_each_member's_sign": {"agree": 2, "disagree": 0}, "on_each_pair's_order": {"agree": 1, "disagree": 0}, "mean_difference": 1.08, "mean_absolute_difference_as_percent_of_the_mean_size": 322.4, "mean_absolute_difference_in_changes_between_members_as_percent_of_their_mean_size": 6.9}, "ωB97M-V on a cluster against r²SCAN+rVV10": {"on_each_member's_sign": {"agree": 2, "disagree": 0}, "on_each_pair's_order": {"agree": 1, "disagree": 0}, "mean_difference": 0.22, "mean_absolute_difference_as_percent_of_the_mean_size": 65.7, "mean_absolute_difference_in_changes_between_members_as_percent_of_their_mean_size": 6.9}}}, {"quantity": "the adsorption energy, in eV", "methods_and_checks": [{"for": ["Ge(100)-(2×1), with one Cl on each dimer atom; site 1; (*Ge)₂(*GeCl)GeCl; bond to *GeCl (a dimer bond)", "Si(100)-(2×1), with one Cl on each dimer atom; site 1; (*Si)₂(*SiCl)SiCl; bond to *SiCl (a dimer bond)"], "about": "Plane-wave PAW DFT on slabs in VASP 6.6.1, with no zero-point terms. A learned potential proposed the structures, r²SCAN+rVV10 converged them, and any other method is a single point on those. Where 17 saddles from the same search were set against experiments, mostly for small molecules on silicon and metals, r²SCAN+rVV10's energy from the gas was off by 0.38 eV on average (70% of their mean size), and too low in 16. Against seven measured activation energies of eliminations from silanes, halodisilanes and germanes in the gas, r²SCAN+rVV10 with zero-point terms was off by 0.18 eV on average (8%), and missed our mark on the changes between like reactions (0.28 eV off, or about 100% of their mean size). On those molecules ωB97M-V (7%) and CCSD(T) (5%) met our marks. The highest step of one atom's removal didn't predict the measured activation energies of eight whole etches of Si and SiO₂, and missed our mark. Three of those, all by halogens or their atoms, had a stage for which no path to a stable product was found, and the other five were off by 0.8 eV on average (about 80%). These checks, and any counts of repeated searches, are from calculations in our DFT code, another code. The quickest 26 of 28 steps that were searched afresh in both codes had the same sort of outcome, though in one a search found only a part of the path. Their r²SCAN+rVV10 barriers and other energies differed by a mean 0.018 eV (under 2%), and by at most 0.05 eV but for two reaction energies (0.13 and 0.28 eV), whose searches probably found different products. The other 2 weren't compared. RPBE has no dispersion term, so can put a state that dispersion binds, as it does a large adsorbed molecule, far too high. The methods' agreement is therefore also counted without it. A value “on a cluster” is a hybrid's on the slab, corrected to the named method on a cluster that is cut from it, and so isn't independent of that hybrid's."}, {"for": ["Ge(111), with one Cl on each top Ge atom; site 1; (*Ge)₃GeCl; bond to *Ge (a back bond)"], "about": "Plane-wave PAW DFT on slabs in VASP 6.6.1, with no zero-point terms. A learned potential proposed the structures, r²SCAN+rVV10 converged them, and any other method is a single point on those. Where 17 saddles from the same search were set against experiments, mostly for small molecules on silicon and metals, r²SCAN+rVV10's energy from the gas was off by 0.38 eV on average (70% of their mean size), and too low in 16. Against seven measured activation energies of eliminations from silanes, halodisilanes and germanes in the gas, r²SCAN+rVV10 with zero-point terms was off by 0.18 eV on average (8%), and missed our mark on the changes between like reactions (0.28 eV off, or about 100% of their mean size). On those molecules ωB97M-V (7%) and CCSD(T) (5%) met our marks. The highest step of one atom's removal didn't predict the measured activation energies of eight whole etches of Si and SiO₂, and missed our mark. Three of those, all by halogens or their atoms, had a stage for which no path to a stable product was found, and the other five were off by 0.8 eV on average (about 80%). These checks, and any counts of repeated searches, are from calculations in our DFT code, another code. The quickest 26 of 28 steps that were searched afresh in both codes had the same sort of outcome, though in one a search found only a part of the path. Their r²SCAN+rVV10 barriers and other energies differed by a mean 0.018 eV (under 2%), and by at most 0.05 eV but for two reaction energies (0.13 and 0.28 eV), whose searches probably found different products. The other 2 weren't compared. RPBE has no dispersion term, so can put a state that dispersion binds, as it does a large adsorbed molecule, far too high. The methods' agreement is therefore also counted without it."}], "members": [{"member": "Ge(100)-(2×1), with one Cl on each dimer atom; site 1; (*Ge)₂(*GeCl)GeCl; bond to *GeCl (a dimer bond)", "note": "Its own record lists a doubt.", "r²SCAN+rVV10": -0.21, "HSE06-D3(BJ)": -0.26, "rev-vdW-DF2": -0.21, "RPBE": 0.13, "ωB97M-V on a cluster": -0.22}, {"member": "Ge(111), with one Cl on each top Ge atom; site 1; (*Ge)₃GeCl; bond to *Ge (a back bond)", "note": "Its own record lists a doubt. A search for the etchant's first reaction there has a record of its own. In its product one of the etchant's halogens bridges two atoms.", "r²SCAN+rVV10": -0.2, "HSE06-D3(BJ)": -0.25, "rev-vdW-DF2": -0.19, "RPBE": 0.13}, {"member": "Si(100)-(2×1), with one Cl on each dimer atom; site 1; (*Si)₂(*SiCl)SiCl; bond to *SiCl (a dimer bond)", "note": "Its own record lists a doubt. In its product one of the etchant's halogens bridges two atoms.", "r²SCAN+rVV10": -0.21, "HSE06-D3(BJ)": -0.26, "rev-vdW-DF2": -0.21, "RPBE": 0.13, "ωB97M-V on a cluster": -0.23}], "agreement": {"margin": 0.03, "all methods but RPBE and ωB97M-V on a cluster": {"on_each_member's_sign": {"agree": 3, "disagree": 0}, "on_each_pair's_order": {"agree": 0, "disagree": 0, "too_close_to_tell": 3}}, "all methods": {"on_each_member's_sign": {"agree": 0, "disagree": 3}, "on_each_pair's_order": {"agree": 0, "disagree": 0, "too_close_to_tell": 3}}, "HSE06-D3(BJ) against r²SCAN+rVV10": {"on_each_member's_sign": {"agree": 3, "disagree": 0}, "on_each_pair's_order": {"agree": 0, "disagree": 0, "too_close_to_tell": 3}, "mean_difference": -0.05, "mean_absolute_difference_as_percent_of_the_mean_size": 24.2, "mean_absolute_difference_in_changes_between_members_as_percent_of_their_mean_size": null}, "rev-vdW-DF2 against r²SCAN+rVV10": {"on_each_member's_sign": {"agree": 3, "disagree": 0}, "on_each_pair's_order": {"agree": 0, "disagree": 0, "too_close_to_tell": 3}, "mean_difference": 0.00333, "mean_absolute_difference_as_percent_of_the_mean_size": 1.6, "mean_absolute_difference_in_changes_between_members_as_percent_of_their_mean_size": null}, "RPBE against r²SCAN+rVV10": {"on_each_member's_sign": {"agree": 0, "disagree": 3}, "on_each_pair's_order": {"agree": 0, "disagree": 0, "too_close_to_tell": 3}, "mean_difference": 0.337, "mean_absolute_difference_as_percent_of_the_mean_size": 162.9, "mean_absolute_difference_in_changes_between_members_as_percent_of_their_mean_size": null}, "ωB97M-V on a cluster against r²SCAN+rVV10": {"on_each_member's_sign": {"agree": 2, "disagree": 0}, "on_each_pair's_order": {"agree": 0, "disagree": 0, "too_close_to_tell": 1}, "mean_difference": -0.015, "mean_absolute_difference_as_percent_of_the_mean_size": 7.1, "mean_absolute_difference_in_changes_between_members_as_percent_of_their_mean_size": null}}}, {"quantity": "the reaction energy, in eV", "methods_and_checks": [{"for": ["Ge(100)-(2×1), with one Cl on each dimer atom; site 1; (*Ge)₂(*GeCl)GeCl; bond to *GeCl (a dimer bond)", "Si(100)-(2×1), with one Cl on each dimer atom; site 1; (*Si)₂(*SiCl)SiCl; bond to *SiCl (a dimer bond)"], "about": "Plane-wave PAW DFT on slabs in VASP 6.6.1, with no zero-point terms. A learned potential proposed the structures, r²SCAN+rVV10 converged them, and any other method is a single point on those. Where 17 saddles from the same search were set against experiments, mostly for small molecules on silicon and metals, r²SCAN+rVV10's energy from the gas was off by 0.38 eV on average (70% of their mean size), and too low in 16. Against seven measured activation energies of eliminations from silanes, halodisilanes and germanes in the gas, r²SCAN+rVV10 with zero-point terms was off by 0.18 eV on average (8%), and missed our mark on the changes between like reactions (0.28 eV off, or about 100% of their mean size). On those molecules ωB97M-V (7%) and CCSD(T) (5%) met our marks. The highest step of one atom's removal didn't predict the measured activation energies of eight whole etches of Si and SiO₂, and missed our mark. Three of those, all by halogens or their atoms, had a stage for which no path to a stable product was found, and the other five were off by 0.8 eV on average (about 80%). These checks, and any counts of repeated searches, are from calculations in our DFT code, another code. The quickest 26 of 28 steps that were searched afresh in both codes had the same sort of outcome, though in one a search found only a part of the path. Their r²SCAN+rVV10 barriers and other energies differed by a mean 0.018 eV (under 2%), and by at most 0.05 eV but for two reaction energies (0.13 and 0.28 eV), whose searches probably found different products. The other 2 weren't compared. RPBE has no dispersion term, so can put a state that dispersion binds, as it does a large adsorbed molecule, far too high. The methods' agreement is therefore also counted without it. A value “on a cluster” is a hybrid's on the slab, corrected to the named method on a cluster that is cut from it, and so isn't independent of that hybrid's."}, {"for": ["Ge(111), with one Cl on each top Ge atom; site 1; (*Ge)₃GeCl; bond to *Ge (a back bond)"], "about": "Plane-wave PAW DFT on slabs in VASP 6.6.1, with no zero-point terms. A learned potential proposed the structures, r²SCAN+rVV10 converged them, and any other method is a single point on those. Where 17 saddles from the same search were set against experiments, mostly for small molecules on silicon and metals, r²SCAN+rVV10's energy from the gas was off by 0.38 eV on average (70% of their mean size), and too low in 16. Against seven measured activation energies of eliminations from silanes, halodisilanes and germanes in the gas, r²SCAN+rVV10 with zero-point terms was off by 0.18 eV on average (8%), and missed our mark on the changes between like reactions (0.28 eV off, or about 100% of their mean size). On those molecules ωB97M-V (7%) and CCSD(T) (5%) met our marks. The highest step of one atom's removal didn't predict the measured activation energies of eight whole etches of Si and SiO₂, and missed our mark. Three of those, all by halogens or their atoms, had a stage for which no path to a stable product was found, and the other five were off by 0.8 eV on average (about 80%). These checks, and any counts of repeated searches, are from calculations in our DFT code, another code. The quickest 26 of 28 steps that were searched afresh in both codes had the same sort of outcome, though in one a search found only a part of the path. Their r²SCAN+rVV10 barriers and other energies differed by a mean 0.018 eV (under 2%), and by at most 0.05 eV but for two reaction energies (0.13 and 0.28 eV), whose searches probably found different products. The other 2 weren't compared. RPBE has no dispersion term, so can put a state that dispersion binds, as it does a large adsorbed molecule, far too high. The methods' agreement is therefore also counted without it."}], "members": [{"member": "Ge(100)-(2×1), with one Cl on each dimer atom; site 1; (*Ge)₂(*GeCl)GeCl; bond to *GeCl (a dimer bond)", "note": "Its own record lists a doubt.", "r²SCAN+rVV10": -1.01, "HSE06-D3(BJ)": -0.98, "rev-vdW-DF2": -1.04, "RPBE": 0.51, "ωB97M-V on a cluster": -0.91}, {"member": "Ge(111), with one Cl on each top Ge atom; site 1; (*Ge)₃GeCl; bond to *Ge (a back bond)", "note": "Other bonds changed too, so its value isn't this step's. A search for the etchant's first reaction there has a record of its own. In its product one of the etchant's halogens bridges two atoms."}, {"member": "Si(100)-(2×1), with one Cl on each dimer atom; site 1; (*Si)₂(*SiCl)SiCl; bond to *SiCl (a dimer bond)", "note": "Its own record lists a doubt. In its product one of the etchant's halogens bridges two atoms.", "r²SCAN+rVV10": -0.62, "HSE06-D3(BJ)": -0.65, "rev-vdW-DF2": -0.62, "RPBE": 1.04, "ωB97M-V on a cluster": -0.67}], "agreement": {"margin": 0.03, "all methods but RPBE and ωB97M-V on a cluster": {"on_each_member's_sign": {"agree": 2, "disagree": 0}, "on_each_pair's_order": {"agree": 1, "disagree": 0}}, "all methods": {"on_each_member's_sign": {"agree": 0, "disagree": 2}, "on_each_pair's_order": {"agree": 1, "disagree": 0}}, "HSE06-D3(BJ) against r²SCAN+rVV10": {"on_each_member's_sign": {"agree": 2, "disagree": 0}, "on_each_pair's_order": {"agree": 1, "disagree": 0}, "mean_difference": 0.0, "mean_absolute_difference_as_percent_of_the_mean_size": 3.7, "mean_absolute_difference_in_changes_between_members_as_percent_of_their_mean_size": 15.4}, "rev-vdW-DF2 against r²SCAN+rVV10": {"on_each_member's_sign": {"agree": 2, "disagree": 0}, "on_each_pair's_order": {"agree": 1, "disagree": 0}, "mean_difference": -0.015, "mean_absolute_difference_as_percent_of_the_mean_size": 1.8, "mean_absolute_difference_in_changes_between_members_as_percent_of_their_mean_size": 7.7}, "RPBE against r²SCAN+rVV10": {"on_each_member's_sign": {"agree": 0, "disagree": 2}, "on_each_pair's_order": {"agree": 1, "disagree": 0}, "mean_difference": 1.59, "mean_absolute_difference_as_percent_of_the_mean_size": 195.1, "mean_absolute_difference_in_changes_between_members_as_percent_of_their_mean_size": 35.9}, "ωB97M-V on a cluster against r²SCAN+rVV10": {"on_each_member's_sign": {"agree": 2, "disagree": 0}, "on_each_pair's_order": {"agree": 1, "disagree": 0}, "mean_difference": 0.025, "mean_absolute_difference_as_percent_of_the_mean_size": 9.2, "mean_absolute_difference_in_changes_between_members_as_percent_of_their_mean_size": 38.5}}}]}